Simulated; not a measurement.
{"formula": "La2MgHfO6", "space_group": "R-3", "property": "electric field gradients and quadrupole couplings", "method": {"name": "r²SCAN", "program": "dft", "known_error": "In our tests on 74 crystals, 83 quadrupole couplings of various elements lay typically 10% from the measured ones, and within 25% four times in five, though small ones can be far off."}, "notes": ["The gradients are for atoms at rest. Vzz is the tensor's principal value of largest size. A coupling is the size of eQVzz/h, for the isotope's tabulated quadrupole moment Q (Stone, IAEA, INDC(NDS)-0833, 2021).", "Spin–orbit coupling is left out, which can move the gradients at and beside Hf. In our tests it moved some heavy elements' by next to nothing, and Bi's in Bi₂Se₃ by over half.", "The remaining notes are on the crystal's structure and ground state.", "The gap in r²SCAN is typically 20 to 30% too narrow, by our tests."], "structure": {"cell": {"a": 5.732, "c": 13.78}, "sites": [["La", "6c", 0, 0, 0.2481], ["Mg", "3a", 0, 0, 0], ["Hf", "3b", 0, 0, 0.5], ["O", "18f", 0.0008, 0.4145, 0.2498]], "relaxed_in": "r²SCAN", "starting_structure": "a calculated one from the Alexandria database"}, "values": {"sites": {"La": {"Vzz_1e21_V_per_m2": 16.3, "asymmetry": 0.0, "Vzz_axis": "along c", "isotope": "139La", "quadrupole_coupling_size_MHz": 81.2, "highest_NQR_line_MHz": 17.4}, "Mg": {"Vzz_1e21_V_per_m2": 0.41, "asymmetry": 0.0, "isotope": "25Mg", "quadrupole_coupling_size_MHz": 1.98, "highest_NQR_line_MHz": 0.594}, "Hf": {"Vzz_1e21_V_per_m2": 9.33, "asymmetry": 0.0, "isotope": "177Hf", "quadrupole_coupling_size_MHz": 761, "highest_NQR_line_MHz": 163}, "O": {"Vzz_1e21_V_per_m2": 2.28, "asymmetry": 0.49, "isotope": "17O", "quadrupole_coupling_size_MHz": 1.41, "highest_NQR_line_MHz": 0.405}}}, "ground_state": {"method": "r²SCAN", "program": "dft", "energy_above_hull_meV_per_atom": 18, "magnetic_order": "none"}, "notes_on_the_results": {"notes": ["The remaining notes are on the crystal's structure and ground state.", "The crystal lies 18 meV per atom above another structure of this formula, one from Alexandria in space group P2_1/c."]}, "run_times": {"this_property": ["r²SCAN single point with electric field gradients (10 atoms, 7×7×7 k-mesh): 13 s on 4 vCPUs (AMD EPYC)."]}}